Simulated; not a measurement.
{"formula": "LaAgAuAl2", "space_group": "I-4m2", "property": "plasma frequency and Fermi velocity", "method": {"name": "r²SCAN", "program": "The DFT code and BoltzTraP2 26.3.1", "known_error": "In our tests on 28 metals, its plasma frequencies missed the measured ones by 13% in the median and were mostly too high, most of all in the magnets Fe and FeSn, at 1.7 and 2.6 times the measured."}, "notes": ["BoltzTraP2 interpolated the bands from 1224 irreducible k-points. The sums over the Fermi surface are at 300 K, without spin–orbit coupling. The plasma frequency is Drude's, unscreened. All electrons are taken to have one mean free path λ, which isn't calculated. Correlations that make electrons heavier are left out."], "structure": {"cell": {"a": 4.518, "c": 10.412}, "sites": [["La", "2a", 0, 0, 0], ["Ag", "2c", 0, 0.5, 0.25], ["Au", "2d", 0, 0.5, 0.75], ["Al", "4e", 0, 0, 0.3753]], "relaxed_in": "r²SCAN", "starting_structure": "a calculated one from the Alexandria database"}, "values": {"plasma_frequency_eV": 5.25, "rms_fermi_velocity_1e5_m_per_s": 6.47, "resistivity_times_mean_free_path_1e-16_ohm_m2": 12.5, "lowest_plasma_frequency_eV": 5.07, "highest_plasma_frequency_eV": 5.59, "resistivity_times_mean_free_path_along_best_axis_1e-16_ohm_m2": 10.8, "resistivity_times_mean_free_path_along_worst_axis_1e-16_ohm_m2": 13.6}, "ground_state": {"method": "r²SCAN", "program": "dft", "energy_above_hull_meV_per_atom": 69, "magnetic_order": "none"}, "notes_on_the_results": {"notes": ["The plasma frequency is 5.07 eV in the ab plane and 5.59 along c, with a root mean square of 5.25. On their own k-mesh, these sums have 0.53 states per eV and atom at the Fermi level.", "The resistivity times λ is 13.6 × 10⁻¹⁶ Ω m² in the ab plane and 10.8 along c, with a harmonic mean of 12.5."]}, "run_times": {"this_property": ["r²SCAN single point with band energies, 5 runs (5 atoms, 400 k-points): from 14 s (bands at 84 k-points) to 25 s (bands at 320 k-points) on 4 vCPUs (AMD EPYC), summing to 1.7 min.", "r²SCAN single point with band energies, 2 runs (5 atoms, 400 k-points): 9 s (bands at 444 k-points) and 15 s (bands at 1,224 k-points) on 16 vCPUs (AMD EPYC).", "BoltzTraP2, band interpolation and Boltzmann transport, 4 runs (5 atoms, 4 bands): from 9 s (84 irreducible k-points) to 15 s (1,224 irreducible k-points) on 4 vCPUs (AMD EPYC), summing to 44 s.", "Together these used 16 vCPU-minutes."]}}